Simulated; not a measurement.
{"formula": "NbCoGa", "space_group": "P-62m", "property": "optical response and colour of a metal", "method": {"name": "r²SCAN", "program": "dft", "known_error": "In our tests on 21 metals, its reflectance near 633 nm missed the measured one by 4 percentage points in the median, but by 19 to 28 in copper, TiN and AuAl₂, and in an earlier test by 38 in VN."}, "notes": ["The spectrum is that of independent particles, without local fields or spin–orbit coupling. The free electrons' damping isn't calculated, but taken as 0.1 eV. The transitions between bands are smeared by 0.1 eV, and their lifetimes, which would smooth peaks and dips, are left out.", "A reflectance is a flat surface's at normal incidence, and the colour is that of its mirror reflection in daylight. They and ε are means over polarisations. The film is free-standing and has that mean ε, and the sunlight is AM1.5G. The sphere is far smaller than the wavelength, and a value for a range is a mean over photon energy.", "These are the figures of the magnetic order that is given, and can change much with that order. The plasma energy and colour can be far off if the moments are false.", "The remaining notes are on the crystal's structure and ground state.", "r²SCAN puts the magnetic metals Cr, Fe and Co too low in energy beside many of their compounds, so one that has been made can seem unstable, most of all where that element is among its competing phases.", "r²SCAN can give a metal moments that are too large, or that the real one lacks, and can choose the wrong order."], "caution": "Some of these results are doubtful; see the notes after them.", "structure": {"cell": {"a": 6.924, "c": 3.061}, "sites": [["Nb", "3f", 0.3866, 0, 0], ["Co", "1a", 0, 0, 0], ["Co", "2d", "1/3", "2/3", 0.5], ["Ga", "3g", 0.7245, 0, 0.5]], "relaxed_in": "r²SCAN", "starting_structure": "a calculated one from the Alexandria database"}, "values": {"unscreened_plasma_energy_of_free_electrons_eV": null, "polarisation_of_plasmon_and_onset": "none, as they are those of the mean ε", "lowest_plasmon_eV": null, "interband_onset_eV": null, "reflectance_percent": {"450 nm": 57, "550 nm": 58, "633 nm": 57, "650 nm": 58}, "permittivity_at_633_nm": {"ε1": 13, "ε2": 33}, "interband_ε2": {"0.5 eV": 17, "0.75 eV": 22, "1 eV": 22, "1.25 eV": 33, "1.5 eV": 33, "2 eV": 32, "3 eV": 29, "5 eV": 9.5}, "colour_CIELAB": {"L*": 81, "a*": 0, "b*": 0, "C*": 0}, "sunlight_absorbed_by_an_opaque_piece_percent": 42, "daylight_through_a_10_nm_film_percent": 13, "width_of_hyperbolic_range_eV": 0.0, "absorption_of_a_small_sphere_in_water_um2_per_um3": {"400 to 700 nm": 7.9, "700 to 1350 nm": 2.0}, "mean_interband_ε2_from_800_to_2500_nm": 26}, "ground_state": {"method": "r²SCAN", "program": "dft", "energy_above_hull_meV_per_atom": 56, "magnetic_order": "ferromagnetic"}, "notes_on_the_results": {"notes": ["In this method it is a semimetal, whose few free carriers depend on how the Fermi level is smeared. Their plasma energy comes out about 0.7 eV (0.7 across c and 0.6 along c), which is too rough to count as a value, and the plasmon gets none either.", "Up to 8 eV, the mean ε₂ of the transitions between bands has a local peak of 40 at 1.8 eV. It is already over 1 at 0.3 eV, the lowest energy that is looked at, so no onset is given.", "The absorption of a small sphere of it in water has no strong, clear peak between 0.5 and 5 eV, but rises to 57 μm² per μm³ by 5 eV. The sphere's plasmon needs ε₁ near −3.5 and a small ε₂.", "From 2.67 eV to 3.00 eV, ε₁ is negative for one polarisation and positive for another. But to count as hyperbolic it has to be larger in size than ε₂ in both, and no such range is 0.05 eV wide. Within that stretch it comes nearest at 2.97 eV, where ε is −2.0 + 25i across c and 4.0 + 38i along c."]}, "run_times": {"this_property": ["r²SCAN single point with independent-particle optics (9 atoms, 784 k-points, 136 bands, k·p interpolation between the k-points, spin-polarised): 4.0 min on 4 vCPUs (AMD EPYC)."]}}